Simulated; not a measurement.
{"formula": "BaAgAuGeSe4", "space_group": "C2", "property": "lattice thermal conductivity", "of": {"temperature_K": 600}, "method": {"name": "the phonons' Boltzmann equation with three-phonon, four-phonon and isotope scattering, and wave-like tunnelling between branches, on forces from r²SCAN+rVV10", "program": "The DFT code, phono3py 4.13 and FourPhonon 1.3, with our own scripts for the force constants", "known_error": "In our tests near 300 K, some in PBEsol, crystals that were too anharmonic for this method or had imaginary modes came out at 0.3 to 4 times the measured value."}, "notes": ["Ag and Au are ordered here on sites with like surroundings, over which a real sample may mix them at random. The conductivity is the ordered model's. Scattering by disorder is left out, so the disordered alloy's may be several times lower, above all where it mixes unlike masses.", "An element's sites are numbered in the order in which the structure lists them.", "Wavevectors q are in the reciprocal axes of the conventional cell.", "The values leave out spin–orbit coupling.", "The remaining notes are on the crystal's structure and ground state.", "r²SCAN+rVV10 puts Cu's and Ag's filled d levels too high, so such a compound's gap is typically 0.6 to 1.1 eV too narrow, and can close."], "caution": "Some of these results are doubtful; see the notes after them.", "structure": {"cell": {"a": 9.983, "b": 8.336, "c": 6.89, "beta": 131.18}, "sites": [["Ag", "2a", 0, 0, 0], ["Ba", "2b", 0, 0.6793, 0.5], ["Au", "2a", 0, 0.3456, 0], ["Ge", "2b", 0, 0.175, 0.5], ["Se", "4c", 0.1827, 0.3394, 0.8778], ["Se", "4c", 0.1869, 0.0111, 0.4899]], "relaxed_in": "r²SCAN+rVV10", "starting_structure": "a calculated one from the Open Quantum Materials Database"}, "values": {"conductivity_W_per_m_K": null}, "ground_state": {"method": "r²SCAN+rVV10", "program": "dft", "energy_above_hull_meV_per_atom": 9, "magnetic_order": "none"}, "notes_on_the_results": {"notes": ["The conductivity isn't settled, since in displacements as large as thermal motion's at 600 K the cubic forces are 31.5% of the harmonic ones, and we trust force constants of the lattice at rest only up to 30%. The fitted force constants give no imaginary phonon.", "Its phonons' widths are on average 14.1% of their frequencies, where we trust this perturbation theory only up to 8%. Without four-phonon scattering, whose calculated rates are unsure once they are so high, the mean width would be 5.2%. The solution itself came to 0.38 W/(m K), as a mean over directions. That and the figures below may be far off, and count as no values. In our tests, crystals that were too anharmonic mostly came out at 0.4 to 0.9 times their measured conductivities, but CuI at 4 times. The force constants were fitted to the forces in 178 randomly displaced supercells, with Born charges found by perturbation theory with r²SCAN.", "By direction, the solution came to 0.40 W/(m K) along a, 0.35 along b and 0.53 along c, and its principal values are 0.26, 0.35 and 0.53. The lowest lies 4° from the normal to b and c.", "The heat capacity is 1.52 MJ/(m³ K). In displacements as large as classical thermal motion's, the cubic forces are 31% of the harmonic ones. The strongest bonds set that figure, which says little of a loosely held atom. Over all the modes, most of which carry little heat, the phonons' widths are on average 14.1% of their frequencies, and would be 5.2% without four-phonon scattering. Four-phonon collisions make 37% of the scattering of those that carry the heat.", "Half of the heat is carried by phonons below 23 cm⁻¹, and nine tenths below 76, in a spectrum that reaches 290 and whose widest gap runs from 218 to 258. Half is carried by free paths of over 4.2 nm, in modes that hold 1.0% of the heat capacity. Half is carried by phonons that are faster than 1.3 km/s, and half by those that live longer than 3.2 ps. These medians follow whichever modes still carry the heat, so more scattering can raise them. Those figures are of the mean over directions. In the worst one, half of the heat is carried by modes that hold 0.63% of the heat capacity, and the carriers' velocities have a median component that way of 0.83 km/s, and their lifetimes a median of 2.9 ps. In the best, those are 0.75%, 1.0 km/s and 2.7 ps.", "By frequency, in steps of 20 cm⁻¹ from zero, the shares of the heat are 41, 27, 16, 7, 2 and 3%, with 3% above 120. By branch, counted from the lowest at each wavevector, the first 6 carry 21, 32, 14, 2, 5 and 5%, and the other 18 together 20%.", "These are the 8 modes with the largest shares of the heat on this mesh of 1,386 wavevectors, each with its number of equivalent wavevectors, its frequency, speed and lifetime, and their joint share: branch 2 at q = (0, 1/9, 0), ×2, 7 cm⁻¹, 1.5 km/s, 89 ps, 4.0%; branch 2 at q = (1/7, 1/9, −1/11), ×4, 11 cm⁻¹, 1.6 km/s, 23 ps, 2.2%; branch 2 at q = (0, 0, 1/11), ×2, 8 cm⁻¹, 1.5 km/s, 33 ps, 1.8%; branch 3 at q = (1/7, 0, −1/11), ×2, 19 cm⁻¹, 3.6 km/s, 6.2 ps, 1.8%; branch 3 at q = (0, 1/9, 1/11), ×4, 21 cm⁻¹, 3.0 km/s, 4.9 ps, 1.7%; branch 3 at q = (0, 0, 1/11), ×2, 19 cm⁻¹, 3.2 km/s, 6.4 ps, 1.7%; branch 3 at q = (1/7, 1/9, −1/11), ×4, 21 cm⁻¹, 3.2 km/s, 4.2 ps, 1.6%; branch 2 at q = (0, 1/9, 1/11), ×4, 11 cm⁻¹, 1.5 km/s, 17 ps, 1.6%. The modes nearest Γ also stand for the longer waves that the mesh misses, so their shares, and those of the lowest frequencies, depend on the mesh. The four-phonon rates are sampled at random, so the lifetime and share of a mode that is scattered mostly that way can be far off.", "It would be 46% higher without four-phonon scattering, the same with one isotope of each element, and the same by relaxation times, which treat every collision as resisting the flow. Tunnelling between modes gives 41% of it, or 0.16 W/(m K), which is left out of the shares of the heat above. Our own correction for the longest sound waves, which phono3py's mesh samples poorly, gives 7% of the conductivity. In grains of 100 nm, whose walls scatter every phonon, it is 0.35 W/(m K), or 92% as much. That includes 0.16 W/(m K) of tunnelling, which was calculated again with the walls' scattering added to the modes' widths. Of the heat in those grains, tunnelling aside, half is carried below 27 cm⁻¹ and nine tenths below 80, and the lowest three branches carry 63%. With tunnelling, the conductivity within such a grain is 0.38 W/(m K) along a, 0.31 along b and 0.50 along c. Tunnelling isn't calculated again for the mean values without four-phonon scattering and with one isotope of each element, but is held at 0.16 W/(m K).", "By the fitted force constants, the lowest optical mode at Γ is 31 cm⁻¹, with 38% of its kinetic energy on Ba, 34% on Se (25% on Se2) and 20% on Au; and the lowest mode of the waves that double the cell, at q = (1, 0, 1/2), is 21 cm⁻¹, with 42% of its kinetic energy on Se (25% on Se1 and 17% on Se2), 37% on Au and 14% on Ag. Under 40 cm⁻¹ the fit can be off by tens of cm⁻¹, and can hide a weak instability. A mode can be low because its atoms are heavy, so these shares needn't show which atom is held most loosely.", "At 600 K its phonons are strongly damped. Heat then also shifts their frequencies, which is left out, and can change the value by a third or more.", "A separate calculation of its harmonic spectrum, by frozen waves, found no imaginary mode at its own wavevectors."]}, "run_times": {"this_property": ["Drawing of randomly displaced supercells: 1 s on 4 vCPUs (AMD EPYC).", "r²SCAN+rVV10 single point, 182 runs: from 11 s (24 atoms, 32 k-points) to 55 s (24 atoms, 108 k-points) on 16 vCPUs, summing to 79 min.", "r²SCAN DFPT permittivity and Born charges with their ground state (8 atoms, 180 k-points, further k-points of its own for the field's response): 2.4 min on 16 vCPUs (AMD EPYC).", "phono3py and FourPhonon, phonon Boltzmann transport with three-phonon scattering and randomly sampled four-phonon processes, after a fit of force constants to given forces (8 atoms, 1,386 three-phonon q-points): 6.7 min on 16 vCPUs (AMD EPYC).", "Together these used 24 vCPU-hours."]}}